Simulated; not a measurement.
{"formula": "C12H12Br2Cl2CuN2", "space_group": "P-1", "property": "effective masses", "method": {"name": "r²SCAN+rVV10 without spin–orbit coupling or phonons, as the bare bands' conductivity masses, averaged over each edge's carriers at 300 K", "program": "The DFT code and BoltzTraP2 26.3.1"}, "notes": ["A carrier's mass is the harmonic mean over directions.", "The distance to the next band is the least at one k-point, among the states within 0.1 eV of the edge.", "A density-of-states mass is that of one band with both spins which would hold as many carriers.", "The moments are held in their order, which a real crystal may have lost at 300 K. Another order, even of nearly the same energy, can halve or double a heavy mass.", "Values are capped at 50 mₑ. A heavier mass is only rough, and the interpolation's noise can make it far too light.", "Coordinates of k are in the reciprocal axes of the conventional cell.", "The remaining notes are on the crystal's structure and ground state.", "r²SCAN binds monovalent Cu in halides too weakly against divalent Cu and the metal, by 0.3 to 0.5 eV for each Cu atom in our tests against measurement. So it makes the real CuCl, CuBr and CuI unstable, and halides with less Cu too stable.", "Without a U, the gap in r²SCAN+rVV10 of a compound with moments on an open d shell can be several times too narrow.", "r²SCAN+rVV10 can choose the wrong magnetic order, or give one to a crystal that really has none."], "caution": "Some of these results are doubtful; see the notes after them.", "values": {"electron_mass_mₑ": "over 50", "electron_masses_by_direction_mₑ": {"at 2° from c": 44, "at 10° from [1−10]": "over 50", "at 13° from [110]": "over 50"}, "electron_density_of_states_mass_mₑ": 12, "effective_density_of_conduction_states_at_300_K_per_cm3": 1e+21, "conduction_bottom_at": "zone-boundary point k = (0, 0.5, 0)", "distance_to_the_next_conduction_band_of_its_spin_eV": 1.34, "distance_to_the_conduction_bottom_of_the_other_spin_eV": 1.35, "hole_mass_mₑ": 50, "hole_masses_by_direction_mₑ": {"at 14° from [01−1]": 25, "at 21° from the normal to the ac plane": "over 50", "at 7° from a": "over 50"}, "hole_density_of_states_mass_mₑ": 11, "effective_density_of_valence_states_at_300_K_per_cm3": 9.6e+20, "valence_top_at": "zone-boundary point k = (0.5, 0, −0.5)", "distance_to_the_next_valence_band_of_its_spin_eV": 0.63, "distance_to_the_valence_top_of_the_other_spin_eV": 0.58}, "structure": {"cell": {"a": 6.153, "b": 7.253, "c": 9.417, "alpha": 104.35, "beta": 91.03, "gamma": 114.9}, "sites": [["N", "2i", 0.1213, 0.1429, 0.8458], ["H", "2i", 0.0785, 0.7192, 0.5704], ["H", "2i", 0.2787, 0.9633, 0.5427], ["H", "2i", 0.2801, 0.7285, 0.4368], ["H", "2i", 0.3239, 0.4544, 0.56], ["H", "2i", 0.3735, 0.507, 0.2379], ["H", "2i", 0.4791, 0.281, 0.9411], ["Cu", "1a", 0, 0, 0], ["C", "2i", 0.0369, 0.8794, 0.2627], ["C", "2i", 0.0237, 0.2278, 0.629], ["C", "2i", 0.162, 0.7968, 0.487], ["C", "2i", 0.2678, 0.3642, 0.6399], ["C", "2i", 0.3562, 0.2721, 0.8526], ["C", "2i", 0.4358, 0.3866, 0.7511], ["Br", "2i", 0.1009, 0.7172, 0.8756], ["Cl", "2i", 0.3336, 0.0521, 0.2615]], "relaxed_in": "r²SCAN+rVV10", "starting_structure": "a measured one from the Crystallography Open Database"}, "ground_state": {"method": "r²SCAN+rVV10", "program": "dft", "energy_above_hull_meV_per_atom": 234, "magnetic_order": "ferromagnetic", "kind_of_order_is_decided_in_this_method": false}, "notes_on_the_results": {"notes": ["Electrons, whose edge lies at the zone-boundary point k = (0, 0.5, 0): 43.8 mₑ at 2° from c, 76 at 10° from [1−10] and 190 at 13° from [110], with a harmonic mean of 72. Their density-of-states mass, that of one band with both spins which would hold as many carriers as all their valleys do, is 12.0 mₑ. At the edge's own wavevector, the next band of its spin lies 1.39 eV higher. Among the states within 0.1 eV of the edge, that vertical distance falls to about 1.34 eV. The other spin's edge lies about 1.35 eV higher.", "Holes, whose edge lies at the zone-boundary point k = (0.5, 0, −0.5): 25.3 mₑ at 14° from [01−1], 70 at 21° from the normal to the ac plane and 150 at 7° from a, with a harmonic mean of 49.6. Their density-of-states mass, that of one band with both spins which would hold as many carriers as all their valleys do, is 11.4 mₑ. At the edge's own wavevector, the next band of its spin lies 0.78 eV lower. Among the states within 0.1 eV of the edge, that vertical distance falls to about 0.63 eV. The other spin's edge lies about 0.58 eV lower.", "HSE06 puts the valence top at zone-boundary point k = (0, 0.5, 0), so the holes' masses may differ from these.", "The gap of these bands, 1.28 eV, is well under HSE06's, 2.88, but HSE06 can overstate the gaps of such compounds, so either may be the nearer.", "The remaining notes are on the crystal's structure and ground state.", "The magnetic order is undecided, since the lowest states are too close to rank with confidence."], "on_the_method": {"known_error": "We have no test on magnets or on crystals of molecules or on bands as narrow as its electrons' and holes', whose masses depend strongly on the functional, and whose real carriers often hop as small polarons."}}, "run_times": {"this_property": ["r²SCAN+rVV10 single point with band energies, 4 runs (31 atoms, 120 k-points, spin-polarised): from 26 s (bands at 86 k-points) to 55 s (bands at 320 k-points) on 16 vCPUs (AMD EPYC), summing to 2.7 min.", "BoltzTraP2, band interpolation and Boltzmann transport (31 atoms, 2 bands, 100 irreducible k-points): 4 s on 4 vCPUs (AMD EPYC).", "Together these used 44 vCPU-minutes."]}}